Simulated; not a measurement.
{"formula": "La2FeCoSi2", "space_group": "P-4m2", "property": "orbital make-up of the electronic states", "method": {"name": "r²SCAN, with Löwdin's projections of the states", "program": "our DFT code", "known_error": "In our tests on 61 crystals, our DFT code and VASP agreed within 0.05 eV on a centre and 1 point on a share nine times in ten, but another choice of orbitals often changes a share by 10 to 60% of itself, and typically moves a centre by 0.1 eV, or by 0.3 for an early metal's d and 0.7 for a metal's p."}, "notes": ["Our DFT code projects the states on free atoms' orbitals, made orthogonal by Löwdin's method, and our own script averages over energy, so counts and shares are approximate.", "A shell's centre is the mean energy of the middle 80% of its filled states, over all its element's atoms, and its marks are the means around their 10% and 90% points. Its count includes its share of the bonds, so a formally empty shell has one too.", "Energies are from the Fermi level, and states are counted down to −12 eV, or −17 for La 5d and Si 3p. A shell may have gaps between its marks, so its centre is a mean and needn't be a level. Weight in a distant band can pull a mark far out, and the centre too.", "Densities of states are of both spins, and are converged to about 5%, except beside narrow peaks and in dips. Those at the Fermi level are averaged over about 0.1 eV, so beside a steep edge they take in its tail.", "The rest of the states lies in shells that aren't named, such as most elements' outer s, or in no orbital, as between the atoms. Most metals' empty p shells aren't projected on, so their neighbours' counts and shares take in part of that weight.", "The d shell of La is wide enough to take in part of the neighbours' states, so its weight in the filled states and at the Fermi level can be too high.", "The f shell of La is empty in the free atom, so its count is mixed in from other states, and its weight in the filled states and at the Fermi level depends much on the projection.", "The remaining notes are on the crystal's structure and ground state.", "r²SCAN puts the magnetic metals Cr, Fe and Co too low in energy beside many of their compounds, so one that has been made can seem unstable, most of all where that element is among its competing phases.", "r²SCAN can give a metal moments that are too large, or that the real one lacks, and can choose the wrong order."], "structure": {"cell": {"a": 4.076, "c": 7.288}, "sites": [["La", "2g", 0, 0.5, 0.3077], ["Fe", "1a", 0, 0, 0], ["Co", "1b", 0.5, 0.5, 0], ["Si", "2g", 0, 0.5, 0.8418]], "relaxed_in": "r²SCAN", "starting_structure": "a calculated one from the Open Quantum Materials Database"}, "values": {"filled_shells": {"La 5d": {"electrons_per_atom": 2.4, "centre_eV": -1.95, "lower_mark_eV": -6.4, "upper_mark_eV": -0.2}, "La 4f": {"electrons_per_atom": 0.2, "centre_eV": -1.64, "lower_mark_eV": -4.6, "upper_mark_eV": -0.2}, "Fe 3d": {"electrons_per_atom": 6.9, "centre_eV": -1.79, "lower_mark_eV": -3.5, "upper_mark_eV": -0.4}, "Co 3d": {"electrons_per_atom": 7.9, "centre_eV": -2.1, "lower_mark_eV": -3.6, "upper_mark_eV": -0.8}, "Si 3p": {"electrons_per_atom": 3.0, "centre_eV": -2.87, "lower_mark_eV": -5.0, "upper_mark_eV": -1.0}}, "states_at_the_fermi_level_per_eV_per_atom": 0.46, "mean_states_per_eV_per_atom_in_ranges_from_the_fermi_level": {"−1.5 to 0 eV": 1.06, "−0.3 to 0 eV": 0.82, "0 to 0.3 eV": 0.29, "0 to 1.5 eV": 0.8}, "shares_at_the_fermi_level_percent": {"La 5d": 44, "Fe 3d": 26, "Si 3p": 11, "Co 3d": 7, "La 4f": 4, "the rest": 8}, "states_at_the_fermi_level_per_eV_per_atom_of_its_element": {"La 5d": 0.6, "La 4f": 0.058, "Fe 3d": 0.71, "Co 3d": 0.19, "Si 3p": 0.15}}, "ground_state": {"method": "r²SCAN", "program": "our DFT code", "energy_above_hull_meV_per_atom": 59, "magnetic_order": "ferrimagnetic", "kind_of_order_is_decided_in_this_method": false}, "notes_on_the_results": {"notes": ["Within 1.5 eV of the Fermi level the density of states, per eV and atom and averaged over about 0.1 eV, is highest (1.38) at the lower end of that range. Within 1.5 eV of the Fermi level it is lowest (0.20) at +0.30 eV."]}, "run_times": {"this_property": ["Our DFT code, r²SCAN single point with density of states (6 atoms, 405 k-points, 2,304-point k-mesh for the density of states, spin-polarised): 28 s on 16 vCPUs (AMD EPYC)."]}}